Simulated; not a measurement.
{"formula": "C20H15AuN2Sn", "space_group": "C2/c", "property": "refractive index and optical absorption", "method": {"name": "r²SCAN+rVV10 by independent particles, moved to HSE06's gap, without excitons, local fields, phonons or spin–orbit coupling", "program": "dft", "known_error": "In our tests on 54 crystals with direct gaps over 1.2 eV, it missed the refractive index measured below the gap by 3% on average, while Abbe numbers were about a quarter too high, and absorption near the edge was often only half the measured."}, "notes": ["Local fields would lower the index and the absorption most for light polarised perpendicular to its chains. If p, d or f levels of Au form a band edge, spin–orbit coupling mixes them, which can brighten a weak or forbidden transition, though not one that parity forbids, and can shrink the spread between polarisations.", "Coordinates of k are in the reciprocal axes of the conventional cell.", "The remaining notes are on the crystal's structure and ground state.", "The gap in r²SCAN+rVV10 is typically 20 to 30% too narrow, by our tests."], "caution": "Some of these results are doubtful; see the notes after them.", "values": {"refractive_index_at_long_wavelengths": 1.8, "electronic_permittivity": 3.25, "refractive_index_at_589_nm": 1.85, "refractive_index_at_589_nm_by_polarisation": {"along b": 1.83, "at 8° from c": 1.84, "nearly perpendicular to the bc plane": 1.89}, "birefringence_at_long_wavelengths": 0.058, "birefringence_at_589_nm": 0.061, "abbe_number": 24, "onset_of_direct_absorption_at_1_per_μm_eV": 4.96, "onset_above_band_gap_eV": 0.11, "onset_of_direct_absorption_at_10_per_μm_eV": 5.19, "direct_absorption_at_589_nm_per_μm": 0, "efficiency_of_an_ideal_solar_cell_0.5_μm_thick_by_direct_absorption_percent": 0.0}, "structure": {"cell": {"a": 14.351, "b": 18.52, "c": 7.324, "beta": 113.14}, "sites": [["N", "8f", 0.1043, 0.1944, 0.5822], ["H", "4e", 0, 0.5148, 0.25], ["H", "8f", -0.0022, 0.0833, 0.9205], ["H", "8f", 0.1027, 0.3149, 0.1002], ["H", "8f", 0.1046, 0.4475, 0.1062], ["H", "8f", 0.1206, 0.0073, 0.8476], ["H", "8f", 0.1379, 0.4069, 0.639], ["H", "8f", 0.1983, 0.4883, 0.934], ["H", "8f", 0.2401, 0.1659, 0.4401], ["Au", "4c", 0.25, 0.25, 0], ["Sn", "4e", 0, 0.19, 0.25], ["C", "4e", 0, 0.3052, 0.25], ["C", "4e", 0, 0.4562, 0.25], ["C", "8f", 0.0575, 0.3434, 0.1667], ["C", "8f", 0.0582, 0.4185, 0.1682], ["C", "8f", 0.0774, 0.0852, 0.0183], ["C", "8f", 0.11, 0.1301, 0.1852], ["C", "8f", 0.1463, 0.0427, 0.9761], ["C", "8f", 0.1575, 0.2138, 0.7393], ["C", "8f", 0.2129, 0.132, 0.3087], ["C", "8f", 0.2178, 0.4097, 0.7352], ["C", "8f", 0.2487, 0.0454, 0.0992]], "relaxed_in": "r²SCAN+rVV10", "starting_structure": "a measured one from the Crystallography Open Database"}, "ground_state": {"method": "r²SCAN+rVV10", "program": "dft", "energy_above_hull_meV_per_atom": 254, "magnetic_order": "none"}, "notes_on_the_results": {"notes": ["Every transition is moved up by 0.79 eV, which makes the least direct gap 4.88 eV, as in HSE06. The band gap in HSE06 is 4.85 eV, and without phonons nothing is absorbed between the two.", "The transition across r²SCAN+rVV10's least direct gap, at a point near k = (0.96, 0, −0.34), is weak: its Kane energy 2|p|²/m is 0.05 eV, as a mean over polarisations. The first transition at that point whose mean Kane energy is 1 eV or more lies 0.74 eV higher.", "Some polarisation reaches 1 per μm at 4.90 eV, and at 5.15 eV all of them do, a spread of 0.24 eV. The first polarisation lies along a and the last nearly perpendicular to the ab plane, 85° apart. In between, the strongest absorption falls back to 1.3 per μm, at 4.97 eV.", "Up to 12 eV, the mean ε₂, smoothed by 0.1 eV, has peaks of 8.0 at 5.9 eV, 1.8 at 7.9 eV and 2.5 at 10.2 eV.", "Spin–orbit coupling, which is left out, narrows the least direct gap by 0.08 eV, and may move the onsets by as much.", "The onsets share the error of HSE06's gap. In our tests on crystals other than halides to which it gave 4 to 6 eV, HSE06 missed 14 measured band gaps by 0.4 eV on average, nearly always too narrow, and 28 edges of absorption by as much, either way."]}, "run_times": {"this_property": ["HSE06 single point with band energies (78 atoms, 9 k-points, bands at 8 k-points): 49 s on 32 vCPUs (AMD EPYC).", "r²SCAN+rVV10 single point with independent-particle optics (78 atoms, 24 k-points, 12-point k-mesh for the optics, 342 bands, k·p interpolation between the k-points): 64 s on 16 vCPUs (AMD EPYC).", "r²SCAN+rVV10 single point with independent-particle optics (78 atoms, 24 k-points, 1 k-point for the optics, 123 empty bands): 45 s on 16 vCPUs (AMD EPYC).", "Together these used 55 vCPU-minutes."]}}